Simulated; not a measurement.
{"formula": "LaPdP", "space_group": "P6_3/mmc", "property": "surface energy and work function", "of": {"face": "(1 0 -1 0)", "termination": "PdP, with 2 La at 1.23 Å beneath it as cut"}, "method": {"name": "r²SCAN on a slab", "program": "dft", "known_error": "In our r²SCAN tests, work functions were 0.2 eV too low on average and up to 0.7 (37 faces of 16 crystals), and five elements' mean surface energies within 21% of measurement; compounds' are untested."}, "notes": ["Those differ slightly, which adds to the error of any difference between the runs, and can by itself fail a check.", "The surface stress is rough: in our test on one face of a metal, it went from 0.8 to 1.9 N/m with the mesh and the thickness.", "The cut breaks 11.7 La–P (3.18 Å), 11.7 La–Pd (3.18 Å) and 11.7 Pd–P (2.47 Å) bonds per nm², for the two new faces together.", "The slab is bare and stoichiometric. A learned potential (PET-OMat) chose its cut and starting positions, from which r²SCAN relaxed it. A reconstruction may have been missed, and no other thickness was tried."], "structure": {"cell": {"a": 4.277, "c": 8.005}, "sites": [["La", "2a", 0, 0, 0], ["Pd", "2c", "1/3", "2/3", 0.25], ["P", "2d", "1/3", "2/3", 0.75]], "relaxed_in": "r²SCAN", "starting_structure": "a calculated one from the Materials Project", "slab": {"atoms": 24, "thickness_A": 14.8, "surface_cell": {"a": 4.28, "b": 8.0, "gamma": 90.0}}}, "values": {"surface_energy_J_per_m2": 1.42, "work_function_eV": 3.91, "tensile_surface_stress_averaged_over_directions_N_per_m": 0.6, "outer_atoms_move_out_from_slab_middle_A": {"Pd": -0.19, "P": -0.18}}, "ground_state": {"method": "r²SCAN", "program": "dft", "energy_above_hull_meV_per_atom": 0, "magnetic_order": "none"}, "notes_on_the_results": {"notes": ["Another cut of this face gives 1.5 J/m²."]}, "run_times": {"this_property": ["The learned potential PET-OMat, first guess at the structure, which DFT may not use (6 atoms): 8 s on 4 vCPUs (AMD EPYC).", "The learned potential PET-OMat, screening and relaxations of candidate slabs, 3 runs (at most 112 atoms): from 28 s (1 face) to 2.9 min (13 faces) on 16 vCPUs (AMD EPYC), summing to 4.0 min.", "r²SCAN relaxation in a fixed cell, 4 runs (cell with vacuum): from 34 s to 71 s (both of those: 24 atoms, 45 k-points, 5 steps) on 16 vCPUs (AMD EPYC), summing to 3.5 min.", "r²SCAN single point, 4 runs: from 29 s (12 atoms, 936 k-points) to 70 s (24 atoms, 91 k-points, cell with vacuum) on 16 vCPUs (AMD EPYC), summing to 2.7 min.", "r²SCAN single point, 2 runs (6 atoms): 86 s (1,638 k-points) and 95 s (1,560 k-points) on 4 vCPUs (AMD EPYC).", "r²SCAN single point (24 atoms, 104 k-points, cell with vacuum): 77 s on 16 vCPUs (AMD EPYC).", "Together these used 3.3 vCPU-hours.", "These runs were for 4 cuts of its faces together."]}}